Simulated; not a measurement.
{"series": "on bare W(110): HfL₄ dissociates at its bond to L", "what_changes": "the ligand L", "about": "These values are gathered from the members' own records, and the series may have further members that aren't given here. A pair of members is compared in the methods that have both. The methods disagree on it if two put it in opposite orders, each by more than any stated margin, and it's otherwise too close to tell if one is within that margin. Signs are counted likewise. A percentage is null where the mean size is within the margin. Agreement between methods doesn't show that they're right.", "quantities": [{"quantity": "the barrier from the lowest earlier minimum on the surface to the saddle, in eV", "methods_and_checks": ["Plane-wave PAW DFT on slabs in the DFT code, with no zero-point terms. A learned potential proposed the structures, r²SCAN+rVV10 converged them, and any other method is a single point on those. This sort of step missed our check against measurements. Against 10 barriers from the gas to the dissociation of H₂, CH₄ and NH₃ on elemental metals, derived from experiments, r²SCAN+rVV10 was off by 0.34 eV on average (55% of their mean size), and too low in 9. Of 24 differences over 0.3 eV between those cases, r²SCAN+rVV10 had the right sign in 24, and was off by 0.26 eV (35%) on average. Most of the references are for a rigid face, where ours relaxes. That of H₂ on Ru is on the way in from the gas, where ours is a later saddle. No precursor was checked. RPBE has no dispersion term, so can put a state that dispersion binds, as it does a large adsorbed molecule, far too high. The methods' agreement is therefore also counted without it."], "members": [{"member": "Cl", "note": "Its own record lists a doubt.", "r²SCAN+rVV10": 0.08, "rev-vdW-DF2": 0.13, "RPBE": 0.45}, {"member": "NMe₂", "r²SCAN+rVV10": 0.44, "rev-vdW-DF2": 0.43, "RPBE": 0.44}], "agreement": {"margin": 0.03, "all methods but RPBE": {"on_each_member's_sign": {"agree": 2, "disagree": 0}, "on_each_pair's_order": {"agree": 1, "disagree": 0}}, "all methods": {"on_each_member's_sign": {"agree": 2, "disagree": 0}, "on_each_pair's_order": {"agree": 0, "disagree": 0, "too_close_to_tell": 1}}, "rev-vdW-DF2 against r²SCAN+rVV10": {"on_each_member's_sign": {"agree": 2, "disagree": 0}, "on_each_pair's_order": {"agree": 1, "disagree": 0}, "mean_difference": 0.02, "mean_absolute_difference_as_percent_of_the_mean_size": 11.5, "mean_absolute_difference_in_changes_between_members_as_percent_of_their_mean_size": 16.7}, "RPBE against r²SCAN+rVV10": {"on_each_member's_sign": {"agree": 2, "disagree": 0}, "on_each_pair's_order": {"agree": 0, "disagree": 0, "too_close_to_tell": 1}, "mean_difference": 0.185, "mean_absolute_difference_as_percent_of_the_mean_size": 71.2, "mean_absolute_difference_in_changes_between_members_as_percent_of_their_mean_size": 102.8}}}, {"quantity": "the largest rise on the whole way from the reactants to the products, any desorption included, in eV", "methods_and_checks": ["Plane-wave PAW DFT on slabs in the DFT code, with no zero-point terms. A learned potential proposed the structures, r²SCAN+rVV10 converged them, and any other method is a single point on those. This sort of step missed our check against measurements. Against 10 barriers from the gas to the dissociation of H₂, CH₄ and NH₃ on elemental metals, derived from experiments, r²SCAN+rVV10 was off by 0.34 eV on average (55% of their mean size), and too low in 9. Of 24 differences over 0.3 eV between those cases, r²SCAN+rVV10 had the right sign in 24, and was off by 0.26 eV (35%) on average. Most of the references are for a rigid face, where ours relaxes. That of H₂ on Ru is on the way in from the gas, where ours is a later saddle. No precursor was checked. RPBE has no dispersion term, so can put a state that dispersion binds, as it does a large adsorbed molecule, far too high. The methods' agreement is therefore also counted without it."], "members": [{"member": "Cl", "note": "Its own record lists a doubt.", "r²SCAN+rVV10": 0.08, "rev-vdW-DF2": 0.13, "RPBE": 0.45}, {"member": "NMe₂", "r²SCAN+rVV10": 0.44, "rev-vdW-DF2": 0.43, "RPBE": 0.44}], "agreement": {"margin": 0.03, "all methods but RPBE": {"on_each_member's_sign": {"agree": 2, "disagree": 0}, "on_each_pair's_order": {"agree": 1, "disagree": 0}}, "all methods": {"on_each_member's_sign": {"agree": 2, "disagree": 0}, "on_each_pair's_order": {"agree": 0, "disagree": 0, "too_close_to_tell": 1}}, "rev-vdW-DF2 against r²SCAN+rVV10": {"on_each_member's_sign": {"agree": 2, "disagree": 0}, "on_each_pair's_order": {"agree": 1, "disagree": 0}, "mean_difference": 0.02, "mean_absolute_difference_as_percent_of_the_mean_size": 11.5, "mean_absolute_difference_in_changes_between_members_as_percent_of_their_mean_size": 16.7}, "RPBE against r²SCAN+rVV10": {"on_each_member's_sign": {"agree": 2, "disagree": 0}, "on_each_pair's_order": {"agree": 0, "disagree": 0, "too_close_to_tell": 1}, "mean_difference": 0.185, "mean_absolute_difference_as_percent_of_the_mean_size": 71.2, "mean_absolute_difference_in_changes_between_members_as_percent_of_their_mean_size": 102.8}}}, {"quantity": "the saddle's energy from the gas, in eV", "methods_and_checks": ["Plane-wave PAW DFT on slabs in the DFT code, with no zero-point terms. A learned potential proposed the structures, r²SCAN+rVV10 converged them, and any other method is a single point on those. This sort of step missed our check against measurements. Against 10 barriers from the gas to the dissociation of H₂, CH₄ and NH₃ on elemental metals, derived from experiments, r²SCAN+rVV10 was off by 0.34 eV on average (55% of their mean size), and too low in 9. Of 24 differences over 0.3 eV between those cases, r²SCAN+rVV10 had the right sign in 24, and was off by 0.26 eV (35%) on average. Most of the references are for a rigid face, where ours relaxes. That of H₂ on Ru is on the way in from the gas, where ours is a later saddle. No precursor was checked. RPBE has no dispersion term, so can put a state that dispersion binds, as it does a large adsorbed molecule, far too high. The methods' agreement is therefore also counted without it."], "members": [{"member": "Cl", "note": "Its own record lists a doubt.", "r²SCAN+rVV10": -3.02, "rev-vdW-DF2": -2.62, "RPBE": -0.67}, {"member": "NMe₂", "r²SCAN+rVV10": -3.57, "rev-vdW-DF2": -2.99, "RPBE": 0.24}], "agreement": {"margin": 0.03, "all methods but RPBE": {"on_each_member's_sign": {"agree": 2, "disagree": 0}, "on_each_pair's_order": {"agree": 1, "disagree": 0}}, "all methods": {"on_each_member's_sign": {"agree": 1, "disagree": 1}, "on_each_pair's_order": {"agree": 0, "disagree": 1}}, "rev-vdW-DF2 against r²SCAN+rVV10": {"on_each_member's_sign": {"agree": 2, "disagree": 0}, "on_each_pair's_order": {"agree": 1, "disagree": 0}, "mean_difference": 0.49, "mean_absolute_difference_as_percent_of_the_mean_size": 14.9, "mean_absolute_difference_in_changes_between_members_as_percent_of_their_mean_size": 32.7}, "RPBE against r²SCAN+rVV10": {"on_each_member's_sign": {"agree": 1, "disagree": 1}, "on_each_pair's_order": {"agree": 0, "disagree": 1}, "mean_difference": 3.08, "mean_absolute_difference_as_percent_of_the_mean_size": 93.5, "mean_absolute_difference_in_changes_between_members_as_percent_of_their_mean_size": 265.5}}}, {"quantity": "the adsorption energy, in eV", "methods_and_checks": ["Plane-wave PAW DFT on slabs in the DFT code, with no zero-point terms. A learned potential proposed the structures, r²SCAN+rVV10 converged them, and any other method is a single point on those. This sort of step missed our check against measurements. Against 10 barriers from the gas to the dissociation of H₂, CH₄ and NH₃ on elemental metals, derived from experiments, r²SCAN+rVV10 was off by 0.34 eV on average (55% of their mean size), and too low in 9. Of 24 differences over 0.3 eV between those cases, r²SCAN+rVV10 had the right sign in 24, and was off by 0.26 eV (35%) on average. Most of the references are for a rigid face, where ours relaxes. That of H₂ on Ru is on the way in from the gas, where ours is a later saddle. No precursor was checked. RPBE has no dispersion term, so can put a state that dispersion binds, as it does a large adsorbed molecule, far too high. The methods' agreement is therefore also counted without it."], "members": [{"member": "Cl", "note": "Its own record lists a doubt.", "r²SCAN+rVV10": -3.09, "rev-vdW-DF2": -2.74, "RPBE": -1.12}, {"member": "NMe₂", "r²SCAN+rVV10": -4.02, "rev-vdW-DF2": -3.41, "RPBE": -0.2}], "agreement": {"margin": 0.03, "all methods but RPBE": {"on_each_member's_sign": {"agree": 2, "disagree": 0}, "on_each_pair's_order": {"agree": 1, "disagree": 0}}, "all methods": {"on_each_member's_sign": {"agree": 2, "disagree": 0}, "on_each_pair's_order": {"agree": 0, "disagree": 1}}, "rev-vdW-DF2 against r²SCAN+rVV10": {"on_each_member's_sign": {"agree": 2, "disagree": 0}, "on_each_pair's_order": {"agree": 1, "disagree": 0}, "mean_difference": 0.48, "mean_absolute_difference_as_percent_of_the_mean_size": 13.5, "mean_absolute_difference_in_changes_between_members_as_percent_of_their_mean_size": 28.0}, "RPBE against r²SCAN+rVV10": {"on_each_member's_sign": {"agree": 2, "disagree": 0}, "on_each_pair's_order": {"agree": 0, "disagree": 1}, "mean_difference": 2.89, "mean_absolute_difference_as_percent_of_the_mean_size": 81.4, "mean_absolute_difference_in_changes_between_members_as_percent_of_their_mean_size": 198.9}}}, {"quantity": "the reaction energy, in eV", "methods_and_checks": ["Plane-wave PAW DFT on slabs in the DFT code, with no zero-point terms. A learned potential proposed the structures, r²SCAN+rVV10 converged them, and any other method is a single point on those. This sort of step missed our check against measurements. Against 10 barriers from the gas to the dissociation of H₂, CH₄ and NH₃ on elemental metals, derived from experiments, r²SCAN+rVV10 was off by 0.34 eV on average (55% of their mean size), and too low in 9. Of 24 differences over 0.3 eV between those cases, r²SCAN+rVV10 had the right sign in 24, and was off by 0.26 eV (35%) on average. Most of the references are for a rigid face, where ours relaxes. That of H₂ on Ru is on the way in from the gas, where ours is a later saddle. No precursor was checked. RPBE has no dispersion term, so can put a state that dispersion binds, as it does a large adsorbed molecule, far too high. The methods' agreement is therefore also counted without it."], "members": [{"member": "Cl", "note": "Its own record lists a doubt.", "r²SCAN+rVV10": -3.2, "rev-vdW-DF2": -2.79, "RPBE": -1.17}, {"member": "NMe₂", "r²SCAN+rVV10": -4.24, "rev-vdW-DF2": -3.64, "RPBE": -0.4}], "agreement": {"margin": 0.03, "all methods but RPBE": {"on_each_member's_sign": {"agree": 2, "disagree": 0}, "on_each_pair's_order": {"agree": 1, "disagree": 0}}, "all methods": {"on_each_member's_sign": {"agree": 2, "disagree": 0}, "on_each_pair's_order": {"agree": 0, "disagree": 1}}, "rev-vdW-DF2 against r²SCAN+rVV10": {"on_each_member's_sign": {"agree": 2, "disagree": 0}, "on_each_pair's_order": {"agree": 1, "disagree": 0}, "mean_difference": 0.505, "mean_absolute_difference_as_percent_of_the_mean_size": 13.6, "mean_absolute_difference_in_changes_between_members_as_percent_of_their_mean_size": 18.3}, "RPBE against r²SCAN+rVV10": {"on_each_member's_sign": {"agree": 2, "disagree": 0}, "on_each_pair's_order": {"agree": 0, "disagree": 1}, "mean_difference": 2.94, "mean_absolute_difference_as_percent_of_the_mean_size": 78.9, "mean_absolute_difference_in_changes_between_members_as_percent_of_their_mean_size": 174.0}}}]}